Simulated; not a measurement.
{"formula": "HfNi3", "space_group": "R-3m", "property": "Seebeck coefficient against doping and temperature", "of": {"carriers": "holes"}, "method": {"name": "Boltzmann equation at a constant relaxation time, on r²SCAN's bands with spin–orbit coupling", "program": "The DFT code and BoltzTraP2 26.3.1", "known_error": "In our tests on six undoped semimetals at 300 K, it had the wrong sign in four, and missed the measured coefficients by 9 to 177 μV/K. In later tests with the DFT code on ScAs and WSi₂, whose bands overlap by over 1 eV, it had the right signs, and missed their small coefficients by up to 7 μV/K. Our only test on a doped crystal whose bands overlap by over 0.1 eV in r²SCAN was Cu₃SbSe₄, which is really a semiconductor, and there it missed measured coefficients by up to 340 μV/K."}, "notes": ["BoltzTraP2 interpolated the bands from 732 k-points that symmetry leaves distinct, and misses further points near the edges by about 2 meV.", "Each mass is that of one parabolic band with as many holes and the same conductivity or Seebeck coefficient. Those are of the holes alone, and count the undoped crystal's own among them.", "The values without an axis are for grains of all orientations side by side.", "While one sign of carrier conducts, the coefficient depends on how the relaxation time changes with energy, and not on its length. The second set of values has scattering in proportion to the density of states, which in doped crystals missed measurements by more, nearly always falling short, and sometimes had the wrong sign. Among undoped semimetals it had the measured sign in CoSi, NbP, NbAs, TaAs and ScAs, but on r²SCAN's bands not in Fe₂VAl.", "Doping only moves the Fermi level in the static crystal's bands, which is crude at 10²¹ per cm³. Phonon drag and polarons are left out, and whether the crystal can be so doped or so heated isn't calculated."], "caution": "Some of these results are doubtful; see the notes after them.", "values": {"net_doping_per_cm3": [1e+18, 1e+19, 1e+20, 1e+21], "seebeck_coefficient_microvolt_per_K": {"300 K": [-18, -18, -18, -2], "600 K": [-14, -14, -13, 6], "900 K": [-5, -5, -4, 10]}, "seebeck_coefficient_with_scattering_by_density_of_states_microvolt_per_K": {"300 K": [85, 85, 88, 68], "600 K": [92, 92, 90, 51], "900 K": [73, 73, 71, 43]}, "seebeck_coefficient_by_axis_microvolt_per_K": {"a": {"300 K": [-3, -3, -2, 7], "600 K": [3, 3, 4, 16], "900 K": [11, 11, 12, 21]}, "c": {"300 K": [-38, -39, -39, -20], "600 K": [-40, -40, -40, -12], "900 K": [-31, -31, -30, -11]}}, "conductivity_over_relaxation_time_1e18_per_ohm_m_s": {"300 K": [89, 89, 88, 79], "600 K": [90, 90, 89, 87], "900 K": [94, 94, 93, 94]}, "conductivity_over_relaxation_time_by_axis_1e18_per_ohm_m_s": {"a": {"300 K": [77, 77, 77, 78], "600 K": [81, 81, 81, 85], "900 K": [85, 86, 86, 91]}, "c": {"300 K": [110, 110, 110, 79], "600 K": [110, 110, 110, 91], "900 K": [110, 110, 110, 100]}}, "undoped_seebeck_coefficient_microvolt_per_K": {"300 K": -18, "600 K": -14, "900 K": -5}, "undoped_seebeck_coefficient_with_scattering_by_density_of_states_microvolt_per_K": {"300 K": 85, "600 K": 92, "900 K": 73}, "undoped_seebeck_coefficient_by_axis_microvolt_per_K": {"a": {"300 K": -3, "600 K": 3, "900 K": 11}, "c": {"300 K": -38, "600 K": -40, "900 K": -31}}, "undoped_conductivity_over_relaxation_time_1e18_per_ohm_m_s": {"300 K": 89, "600 K": 90, "900 K": 94}, "undoped_conductivity_over_relaxation_time_by_axis_1e18_per_ohm_m_s": {"a": {"300 K": 77, "600 K": 81, "900 K": 85}, "c": {"300 K": 110, "600 K": 110, "900 K": 110}}, "undoped_carriers_of_each_sign_per_cm3": {"300 K": 9.7e+20, "600 K": 1.1e+21, "900 K": 1.2e+21}, "fermi_level_below_the_valence_band_top_eV": {"300 K": [0.52, 0.52, 0.53, 0.59], "600 K": [0.55, 0.55, 0.55, 0.62], "900 K": [0.57, 0.57, 0.58, 0.65]}, "conductivity_mass_in_electron_masses": {"300 K": [0.44, 0.44, 0.44, 0.46], "600 K": [0.45, 0.45, 0.45, 0.47], "900 K": [0.48, 0.48, 0.48, 0.52]}, "seebeck_mass_in_electron_masses": {"300 K": [0.51, 0.51, 0.51, 0.6], "600 K": [0.56, 0.56, 0.57, 0.63], "900 K": [0.59, 0.59, 0.59, 0.62]}, "highest_power_factor_over_relaxation_time_1e10_W_per_m_K2_s": {"600 K": 0.32, "900 K": 0.86}, "doping_at_that_power_factor_per_cm3": {"600 K": 1e+21, "900 K": 1e+21}, "seebeck_coefficient_at_that_power_factor_microvolt_per_K": {"600 K": 6, "900 K": 10}, "overlap_of_these_bands_eV": 0.59}, "structure": {"cell": {"a": 5.235, "c": 19.082}, "sites": [["Hf", "3a", 0, 0, 0], ["Hf", "6c", 0, 0, 0.2185], ["Ni", "9e", 0.5, 0, 0], ["Ni", "18h", 0.1551, 0.8449, 0.5567]], "relaxed_in": "r²SCAN", "starting_structure": "a calculated one from the Materials Project"}, "ground_state": {"method": "r²SCAN", "program": "dft", "energy_above_hull_meV_per_atom": 0, "magnetic_order": "none"}, "notes_on_the_results": {"notes": ["The undoped crystal's own electrons and holes change the coefficient by 10 μV/K or more up to 10²¹ per cm³ at 300 K, up to 10²¹ at 600 K and up to 10²¹ at 900 K, and the second set's often at heavier doping and lower temperature too. Those values, of which some even have their sign reversed, hang on the overlap, and on giving electrons and holes the same relaxation time. HSE06 gives these bands no gap.", "The bands have an overlap of 0.59 eV, against an overlap of 0.69 eV without spin–orbit coupling. A narrow gap or an overlap can change much with the method, and these results with it.", "Within 0.3 eV of their top, the valence bands have maxima at the zone-boundary point k = (0, 0, 1.5) (one valley). Here k is in the reciprocal axes of the conventional cell. Valleys with a barrier of under 15 meV between them count as one.", "If the real crystal has a gap, even HSE06 may leave it too narrow or closed, since the structure was relaxed without one, which can move the bonds that set it.", "The undoped values hang on the overlap, and the coefficient above all on the assumption that electrons and holes have the same relaxation time. At 300, 600 and 900 K the two sets disagree even in its sign, so the bands alone don't settle it.", "The highest power factor is sought among the dopings of 10¹⁷ to 10²¹ per cm³ that give the coefficient the carriers' own sign, and leave the Fermi level within 0.5 eV of the overlap. At 600 and 900 K it is still rising at one of those limits. At 300 K there is no such doping. At 600 and 900 K its coefficient is under 100 μV/K in size, so the carriers' own conduction of heat would leave a poor thermoelectric."]}, "run_times": {"this_property": ["r²SCAN+SOC single point with band energies, 7 runs (12 atoms, 432 k-points): from 39 s (bands at 32 k-points) to 53 s (bands at 106 k-points) on 16 vCPUs (AMD EPYC), summing to 5.7 min.", "BoltzTraP2, band interpolation and Boltzmann transport (12 atoms, 22 bands, 732 irreducible k-points): 36 s on 4 vCPUs (AMD EPYC).", "BoltzTraP2, band interpolation and search for valleys (12 atoms, 22 bands, 732 irreducible k-points): 21 s on 4 vCPUs (AMD EPYC).", "Together these used 94 vCPU-minutes."]}}